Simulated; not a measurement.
{"material": "amorphous Hf₀.₉Mg₀.₁O₁.₉ on InSb", "family": "amorphous insulators on silicon, germanium and other cubic channels", "design": {"channel": "InSb", "host": "Hf", "guest": "Mg", "share": 0.1, "nitrogen": 0}, "what": "one periodic stack of amorphous Hf₀.₉Mg₀.₁O₁.₉ and InSb(001), with two interfaces", "formula": "Hf55In48Mg6O128Sb40", "method": "A stack is periodic, with two abrupt interfaces on InSb(001), and has no native oxide, interlayer, hydrogen or fixed charge. Both of the channel's faces end in In. The insulator has just enough extra anions to take the electrons of the faces' cut bonds. The insulator was melted and quenched between the faces by the learned potential PET-MAD, with every mass set to 25 u, under restraints that keep the channel whole, its back bonds free of anions, the anions apart and the film unpolarised. Then r²SCAN relaxed it for up to about eight steps at one k-point, with the channel's inner planes held, and lined up the two sides by the potentials at their atoms. The insulator's edges are medians over 6 cells of the glass alone, which PET-MAD quenched and r²SCAN relaxed. They are from PBE0 with 1/ε∞ of exact exchange, in one snapshot of PET-MAD's zero-point and 300 K vibrations. The channel's edges are HSE06's at r²SCAN's lattice, with the valence edge raised as spin–orbit coupling raises r²SCAN's. The code is our DFT code, but for the channel's lattice and spin–orbit shift and the glass's ε∞, which are VASP's.", "check_against_measurements": {"summary": "This method failed its check, against internal photoemission from one group on 12 channels and photoemission from seven groups on silicon. Between channels, a change in the insulator's conduction edge over the channel's valence edge was 0.68 eV off (root mean square), where 0.5 was allowed and predicting no change gives 0.70. A change of insulator was 0.69 eV off for electrons, against 0.64, and 0.87 for holes, against 0.92. Without silica, both were about twice as far off as predicting no change. Against internal photoemission, the conduction edges of insulators other than silica lay 0.5 eV too low on silicon, on average, and 0.5 eV too high on germanium. Barriers for holes were 0.7 eV too high on average, and Al₂O₃'s and HfO₂'s on silicon 0.9 to 2.3 eV too high. Nine of the alloy channels weren't compared, SiGe among them. The channel's gap, which the barrier for electrons subtracts, is unchecked, as are the density, the permittivity and the bonds.", "properties": {}}, "caveats": ["The potential feels no long-range field, and it sets where the ions near the interface end up, and so the interface's dipole. Melting eight pairs again in r²SCAN moved their mean barriers by up to 0.7 eV, and the standard errors leave that out.", "A stack has a gap if r²SCAN gives it over 0.3 eV at its one k-point. The others are averaged in, and the mean is unsound if they are the majority.", "By our own rule, a cell is partly crystallised if its cations' strongest Bragg peak is over half a perfect crystal's. Glassy ones have 0.15 to 0.4 of it, and some lie between.", "The hybrid's gaps of these glasses can miss those of real films by about 2 eV either way. Silica's is 9.9 eV against a measured 8.9 (Afanas'ev and Stesmans, 2000)."], "caution": "Some of these results are doubtful; see the notes after them.", "this_stack": {"electron_barrier_ev": 2.822, "hole_barrier_ev": 3.154, "r2scan_gap_at_one_k_point_ev": 0.969}, "mean_of_all_stacks": {"electron_barrier_ev": 3.04, "hole_barrier_ev": 2.935, "percent_with_a_gap": 100.0}, "partly_crystallised": false, "strongest_bragg_peak_of_the_cations": 0.156, "mean_atom_of_the_channel_faces": {"bonds_to_insulator_anions": 2.438, "bonds_to_insulator_cations": 0.188, "bonds_along_the_face": 0.0, "share_with_under_four_bonds": 0.0}, "largest_force_left_ev_angstrom": 0.059, "quench_ps": 14.7, "structure_from_learned_potential": {"lattice_angstrom": [[13.113, 0.0, 0.0], [0.0, 13.113, 0.0], [0.0, 0.0, 32.234]], "sites_fractional": [["In", 0.0003, 0.0061, 0.4824], ["In", 0.2578, 0.2779, 0.5097], ["In", 0.9603, 0.4509, 0.5114], ["In", 0.2593, 0.8119, 0.5189], ["In", 0.4932, 0.0017, 0.5105], ["In", 0.7614, 0.2688, 0.53], ["In", 0.4662, 0.474, 0.5055], ["In", 0.819, 0.7718, 0.5081], ["Sb", 0.1195, 0.3813, 0.4564], ["Sb", 0.3709, 0.1312, 0.4598], ["Sb", 0.1412, 0.8724, 0.4507], ["Sb", 0.3622, 0.6365, 0.4641], ["Sb", 0.6336, 0.3707, 0.4653], ["Sb", 0.8534, 0.1415, 0.4544], ["Sb", 0.6354, 0.8737, 0.4634], ["Sb", 0.8869, 0.6162, 0.4545], ["In", 0.997, 0.247, 0.4063], ["In", 0.2593, 0.0083, 0.4044], ["In", 0.9993, 0.7457, 0.4048], ["In", 0.2541, 0.509, 0.4074], ["In", 0.5056, 0.2532, 0.4094], ["In", 0.7453, 0.9981, 0.4069], ["In", 0.5032, 0.7497, 0.4111], ["In", 0.7492, 0.5009, 0.4078], ["Sb", 0.125, 0.125, 0.356], ["Sb", 0.375, 0.375, 0.356], ["Sb", 0.125, 0.625, 0.356], ["Sb", 0.375, 0.875, 0.356], ["Sb", 0.625, 0.125, 0.356], ["Sb", 0.875, 0.375, 0.356], ["Sb", 0.625, 0.625, 0.356], ["Sb", 0.875, 0.875, 0.356], ["In", 0.0, 0.0, 0.3051], ["In", 0.25, 0.25, 0.3051], ["In", 0.0, 0.5, 0.3051], ["In", 0.25, 0.75, 0.3051], ["In", 0.5, 0.0, 0.3051], ["In", 0.75, 0.25, 0.3051], ["In", 0.5, 0.5, 0.3051], ["In", 0.75, 0.75, 0.3051], ["Sb", 0.125, 0.375, 0.2543], ["Sb", 0.375, 0.125, 0.2543], ["Sb", 0.125, 0.875, 0.2543], ["Sb", 0.375, 0.625, 0.2543], ["Sb", 0.625, 0.375, 0.2543], ["Sb", 0.875, 0.125, 0.2543], ["Sb", 0.625, 0.875, 0.2543], ["Sb", 0.875, 0.625, 0.2543], ["In", 0.0, 0.25, 0.2034], ["In", 0.25, 0.0, 0.2034], ["In", 0.0, 0.75, 0.2034], ["In", 0.25, 0.5, 0.2034], ["In", 0.5, 0.25, 0.2034], ["In", 0.75, 0.0, 0.2034], ["In", 0.5, 0.75, 0.2034], ["In", 0.75, 0.5, 0.2034], ["Sb", 0.125, 0.125, 0.1525], ["Sb", 0.375, 0.375, 0.1525], ["Sb", 0.125, 0.625, 0.1525], ["Sb", 0.375, 0.875, 0.1525], ["Sb", 0.625, 0.125, 0.1525], ["Sb", 0.875, 0.375, 0.1525], ["Sb", 0.625, 0.625, 0.1525], ["Sb", 0.875, 0.875, 0.1525], ["In", 0.993, 0.0078, 0.1029], ["In", 0.2404, 0.2549, 0.102], ["In", 0.9989, 0.501, 0.0977], ["In", 0.2585, 0.7431, 0.1008], ["In", 0.4907, 0.0037, 0.1004], ["In", 0.7602, 0.2409, 0.1033], ["In", 0.4883, 0.5155, 0.102], ["In", 0.7567, 0.7437, 0.1007], ["Sb", 0.102, 0.3527, 0.0459], ["Sb", 0.3664, 0.1377, 0.0506], ["Sb", 0.1294, 0.8832, 0.0587], ["Sb", 0.3766, 0.627, 0.0427], ["Sb", 0.644, 0.3939, 0.0629], ["Sb", 0.8846, 0.1317, 0.0445], ["Sb", 0.6136, 0.8591, 0.0558], ["Sb", 0.8824, 0.6326, 0.0426], ["In", 0.973, 0.2713, 0.9709], ["In", 0.216, 0.0264, 0.0039], ["In", 0.0415, 0.7505, 0.0007], ["In", 0.2573, 0.463, 0.0075], ["In", 0.5245, 0.2651, 0.0183], ["In", 0.7133, 0.0173, 0.0159], ["In", 0.5295, 0.7459, 0.9877], ["In", 0.7773, 0.4671, 0.001], ["O", 0.8305, 0.8926, 0.6933], ["Mg", 0.7588, 0.6308, 0.6899], ["O", 0.8136, 0.4837, 0.5334], ["O", 0.6632, 0.9946, 0.7199], ["O", 0.1102, 0.3607, 0.835], ["O", 0.9359, 0.7268, 0.7283], ["O", 0.0572, 0.8751, 0.9562], ["O", 0.5136, 0.8061, 0.7132], ["O", 0.0093, 0.0057, 0.8954], ["O", 0.0129, 0.4719, 0.7784], ["O", 0.6842, 0.5452, 0.6044], ["O", 0.9318, 0.6895, 0.5478], ["O", 0.4327, 0.7048, 0.8051], ["O", 0.6126, 0.8655, 0.79], ["O", 0.1391, 0.7873, 0.5639], ["Hf", 0.5797, 0.1229, 0.9398], ["Mg", 0.2174, 0.1593, 0.8183], ["O", 0.809, 0.6168, 0.9185], ["O", 0.3384, 0.7502, 0.5708], ["Hf", 0.6397, 0.6446, 0.9083], ["O", 0.7933, 0.4944, 0.7739], ["Hf", 0.6311, 0.3457, 0.9022], ["O", 0.3783, 0.3883, 0.9722], ["Hf", 0.289, 0.938, 0.8272], ["Hf", 0.461, 0.1272, 0.6725], ["O", 0.8443, 0.4477, 0.6271], ["O", 0.4232, 0.1178, 0.9472], ["O", 0.2504, 0.4184, 0.6426], ["O", 0.2101, 0.0306, 0.7874], ["O", 0.408, 0.3228, 0.5315], ["O", 0.2144, 0.2493, 0.7708], ["Mg", 0.6022, 0.2465, 0.778], ["Hf", 0.1806, 0.6154, 0.9259], ["O", 0.7043, 0.7369, 0.6505], ["O", 0.4731, 0.5023, 0.568], ["O", 0.0731, 0.5277, 0.6507], ["Hf", 0.1686, 0.0896, 0.9064], ["O", 0.902, 0.5504, 0.702], ["O", 0.0331, 0.6903, 0.9114], ["O", 0.8486, 0.3173, 0.8788], ["Hf", 0.3425, 0.3117, 0.7555], ["Hf", 0.5506, 0.0001, 0.7628], ["O", 0.2171, 0.0201, 0.695], ["Hf", 0.5077, 0.2648, 0.5725], ["O", 0.9176, 0.2965, 0.5419], ["O", 0.6193, 0.9152, 0.6402], ["Hf", 0.4521, 0.3695, 0.8435], ["O", 0.5126, 0.6841, 0.8814], ["O", 0.902, 0.4163, 0.9633], ["Hf", 0.4008, 0.9596, 0.9241], ["O", 0.5442, 0.2789, 0.9525], ["Hf", 0.0041, 0.6603, 0.6753], ["Hf", 0.9003, 0.1631, 0.7663], ["Hf", 0.9202, 0.9746, 0.8403], ["O", 0.7615, 0.0616, 0.6424], ["O", 0.4268, 0.9895, 0.8033], ["O", 0.0397, 0.3077, 0.9128], ["O", 0.6135, 0.3409, 0.835], ["O", 0.2946, 0.6234, 0.7386], ["Hf", 0.0168, 0.2251, 0.5761], ["Hf", 0.2289, 0.6958, 0.6077], ["O", 0.506, 0.5071, 0.8185], ["O", 0.4051, 0.999, 0.6368], ["O", 0.1414, 0.5177, 0.8784], ["O", 0.6769, 0.1968, 0.9027], ["O", 0.2168, 0.7496, 0.8949], ["O", 0.6549, 0.7731, 0.943], ["O", 0.9079, 0.6793, 0.6268], ["Hf", 0.9861, 0.2669, 0.8539], ["O", 0.8538, 0.1079, 0.7097], ["Hf", 0.9025, 0.0181, 0.6608], ["O", 0.8412, 0.8871, 0.7929], ["O", 0.322, 0.3545, 0.8805], ["O", 0.6523, 0.3192, 0.5804], ["O", 0.1008, 0.3868, 0.7013], ["O", 0.0288, 0.3275, 0.6238], ["Hf", 0.6716, 0.8078, 0.5964], ["O", 0.9704, 0.0181, 0.7792], ["O", 0.8623, 0.6771, 0.812], ["O", 0.6497, 0.6496, 0.806], ["O", 0.4919, 0.605, 0.7386], ["O", 0.2511, 0.7988, 0.8115], ["Mg", 0.5452, 0.4918, 0.704], ["O", 0.5023, 0.4289, 0.8991], ["O", 0.189, 0.4619, 0.9487], ["Hf", 0.3875, 0.6936, 0.6941], ["O", 0.7007, 0.4967, 0.8712], ["O", 0.1131, 0.6303, 0.7183], ["O", 0.6112, 0.1347, 0.0021], ["O", 0.5625, 0.1662, 0.7212], ["O", 0.1762, 0.9521, 0.8696], ["Hf", 0.9279, 0.5898, 0.7672], ["O", 0.2085, 0.5673, 0.5791], ["Hf", 0.7034, 0.1438, 0.6934], ["Hf", 0.8437, 0.4581, 0.9055], ["O", 0.2354, 0.2243, 0.9272], ["Hf", 0.5411, 0.5937, 0.6049], ["Hf", 0.5511, 0.7297, 0.7673], ["O", 0.2761, 0.6211, 0.6605], ["O", 0.558, 0.9317, 0.5677], ["O", 0.7541, 0.9284, 0.5757], ["Hf", 0.1795, 0.7404, 0.7627], ["Hf", 0.9974, 0.783, 0.5876], ["Mg", 0.4382, 0.5164, 0.9402], ["O", 0.4353, 0.0159, 0.7178], ["Hf", 0.3822, 0.5609, 0.7845], ["O", 0.8935, 0.1464, 0.9402], ["O", 0.4806, 0.2345, 0.8797], ["O", 0.7504, 0.2318, 0.7555], ["O", 0.5471, 0.1291, 0.5546], ["Hf", 0.6514, 0.0441, 0.5955], ["O", 0.0948, 0.7467, 0.6379], ["O", 0.1552, 0.6525, 0.9841], ["O", 0.3741, 0.4354, 0.7138], ["Hf", 0.1364, 0.5195, 0.8166], ["O", 0.8528, 0.9032, 0.9584], ["Hf", 0.3845, 0.3623, 0.6568], ["O", 0.4394, 0.2427, 0.7965], ["O", 0.3715, 0.2423, 0.6975], ["O", 0.0032, 0.5001, 0.5706], ["Hf", 0.9336, 0.8772, 0.7411], ["O", 0.0938, 0.0923, 0.9653], ["Hf", 0.6945, 0.4041, 0.6327], ["O", 0.2585, 0.9914, 0.9426], ["Hf", 0.9634, 0.4131, 0.6681], ["Hf", 0.7435, 0.7754, 0.8093], ["Hf", 0.6568, 0.4885, 0.8106], ["O", 0.9532, 0.2901, 0.7935], ["O", 0.7645, 0.1194, 0.5592], ["O", 0.0116, 0.0924, 0.5397], ["O", 0.046, 0.1754, 0.7407], ["O", 0.4168, 0.2372, 0.6206], ["O", 0.6663, 0.996, 0.9509], ["O", 0.3525, 0.8054, 0.6468], ["O", 0.9669, 0.8307, 0.8599], ["O", 0.5306, 0.7433, 0.5913], ["O", 0.9204, 0.9006, 0.5255], ["O", 0.9493, 0.1185, 0.6144], ["O", 0.011, 0.9698, 0.6992], ["O", 0.0723, 0.6526, 0.7977], ["O", 0.0896, 0.8613, 0.7545], ["O", 0.5236, 0.025, 0.8901], ["O", 0.4853, 0.6047, 0.6607], ["O", 0.3773, 0.8672, 0.8744], ["Hf", 0.6753, 0.8522, 0.6934], ["Hf", 0.8406, 0.577, 0.5795], ["Hf", 0.1308, 0.4459, 0.5967], ["O", 0.3147, 0.0921, 0.8599], ["Hf", 0.7612, 0.3818, 0.7303], ["O", 0.4458, 0.865, 0.9639], ["O", 0.7257, 0.2936, 0.6753], ["Hf", 0.9065, 0.6755, 0.8762], ["O", 0.6147, 0.3972, 0.7556], ["Mg", 0.8085, 0.1512, 0.8881], ["Hf", 0.47, 0.1081, 0.8429], ["O", 0.3501, 0.4143, 0.8011], ["O", 0.8943, 0.1362, 0.8354], ["O", 0.1993, 0.4532, 0.7612], ["O", 0.7972, 0.989, 0.8759], ["O", 0.2751, 0.5992, 0.8261], ["O", 0.3648, 0.9281, 0.5411], ["O", 0.9403, 0.9171, 0.611], ["Hf", 0.4277, 0.8706, 0.5941], ["Hf", 0.0918, 0.839, 0.8979], ["O", 0.7118, 0.4237, 0.9435], ["O", 0.1054, 0.1639, 0.8571], ["O", 0.293, 0.8109, 0.724], ["O", 0.7519, 0.7732, 0.8712], ["O", 0.5908, 0.1395, 0.6414], ["O", 0.9347, 0.53, 0.8651], ["O", 0.5313, 0.4093, 0.6474], ["Hf", 0.1747, 0.3726, 0.8992], ["Hf", 0.9614, 0.0119, 0.9533], ["Hf", 0.3856, 0.2706, 0.9306], ["Hf", 0.0794, 0.3343, 0.7585], ["Hf", 0.74, 0.889, 0.9203], ["Hf", 0.1142, 0.0336, 0.7397], ["O", 0.7417, 0.7041, 0.5605], ["O", 0.336, 0.6073, 0.915], ["O", 0.5924, 0.1043, 0.8035], ["O", 0.5592, 0.6001, 0.958], ["O", 0.9085, 0.3389, 0.7167], ["Hf", 0.2036, 0.5116, 0.6997], ["O", 0.706, 0.7335, 0.7361], ["Hf", 0.332, 0.9298, 0.6885], ["O", 0.1525, 0.3046, 0.5613], ["Hf", 0.8848, 0.0168, 0.5661], ["Hf", 0.3625, 0.7095, 0.8661], ["O", 0.6955, 0.4923, 0.6895]]}, "structure_after_r2scan": {"lattice_angstrom": [[13.113, 0.0, 0.0], [0.0, 13.113, 0.0], [0.0, 0.0, 32.234]], "sites_fractional": [["In", 0.9959, 0.0032, 0.4827], ["In", 0.2571, 0.2755, 0.5106], ["In", 0.957, 0.4479, 0.5124], ["In", 0.2568, 0.8041, 0.5188], ["In", 0.4903, 0.9974, 0.5109], ["In", 0.7587, 0.2646, 0.5296], ["In", 0.4651, 0.4708, 0.5058], ["In", 0.8136, 0.7672, 0.5081], ["Sb", 0.1186, 0.3796, 0.4581], ["Sb", 0.3699, 0.1296, 0.4608], ["Sb", 0.1391, 0.8724, 0.4512], ["Sb", 0.3609, 0.6331, 0.4645], ["Sb", 0.6323, 0.371, 0.4656], ["Sb", 0.8516, 0.1403, 0.4537], ["Sb", 0.6333, 0.872, 0.4639], ["Sb", 0.8878, 0.6142, 0.4549], ["In", 0.9979, 0.2471, 0.4065], ["In", 0.2583, 0.008, 0.4046], ["In", 0.9988, 0.7453, 0.4049], ["In", 0.2513, 0.5068, 0.4079], ["In", 0.505, 0.2525, 0.41], ["In", 0.7426, 0.9952, 0.4067], ["In", 0.5016, 0.7474, 0.4114], ["In", 0.748, 0.5007, 0.408], ["Sb", 0.125, 0.125, 0.356], ["Sb", 0.375, 0.375, 0.356], ["Sb", 0.125, 0.625, 0.356], ["Sb", 0.375, 0.875, 0.356], ["Sb", 0.625, 0.125, 0.356], ["Sb", 0.875, 0.375, 0.356], ["Sb", 0.625, 0.625, 0.356], ["Sb", 0.875, 0.875, 0.356], ["In", 0.0, 0.0, 0.3051], ["In", 0.25, 0.25, 0.3051], ["In", 0.0, 0.5, 0.3051], ["In", 0.25, 0.75, 0.3051], ["In", 0.5, 0.0, 0.3051], ["In", 0.75, 0.25, 0.3051], ["In", 0.5, 0.5, 0.3051], ["In", 0.75, 0.75, 0.3051], ["Sb", 0.125, 0.375, 0.2543], ["Sb", 0.375, 0.125, 0.2543], ["Sb", 0.125, 0.875, 0.2543], ["Sb", 0.375, 0.625, 0.2543], ["Sb", 0.625, 0.375, 0.2543], ["Sb", 0.875, 0.125, 0.2543], ["Sb", 0.625, 0.875, 0.2543], ["Sb", 0.875, 0.625, 0.2543], ["In", 0.0, 0.25, 0.2034], ["In", 0.25, 0.0, 0.2034], ["In", 0.0, 0.75, 0.2034], ["In", 0.25, 0.5, 0.2034], ["In", 0.5, 0.25, 0.2034], ["In", 0.75, 0.0, 0.2034], ["In", 0.5, 0.75, 0.2034], ["In", 0.75, 0.5, 0.2034], ["Sb", 0.125, 0.125, 0.1525], ["Sb", 0.375, 0.375, 0.1525], ["Sb", 0.125, 0.625, 0.1525], ["Sb", 0.375, 0.875, 0.1525], ["Sb", 0.625, 0.125, 0.1525], ["Sb", 0.875, 0.375, 0.1525], ["Sb", 0.625, 0.625, 0.1525], ["Sb", 0.875, 0.875, 0.1525], ["In", 0.9935, 0.0074, 0.1024], ["In", 0.2408, 0.2539, 0.1018], ["In", 0.9993, 0.5002, 0.0973], ["In", 0.2594, 0.7421, 0.1008], ["In", 0.4929, 0.0014, 0.1007], ["In", 0.7574, 0.2441, 0.1027], ["In", 0.4903, 0.5135, 0.1019], ["In", 0.7565, 0.7441, 0.1009], ["Sb", 0.1009, 0.3503, 0.0458], ["Sb", 0.3666, 0.134, 0.0506], ["Sb", 0.129, 0.8806, 0.058], ["Sb", 0.377, 0.6246, 0.0425], ["Sb", 0.6432, 0.3948, 0.0604], ["Sb", 0.8822, 0.133, 0.0446], ["Sb", 0.6131, 0.8569, 0.055], ["Sb", 0.882, 0.6325, 0.0424], ["In", 0.9684, 0.2665, 0.9717], ["In", 0.2168, 0.0231, 0.0038], ["In", 0.0417, 0.7463, 0.0002], ["In", 0.2584, 0.459, 0.008], ["In", 0.5221, 0.2623, 0.0181], ["In", 0.7145, 0.0156, 0.0162], ["In", 0.529, 0.7405, 0.9878], ["In", 0.7768, 0.472, 0.9994], ["O", 0.8261, 0.8881, 0.693], ["Mg", 0.7548, 0.6261, 0.6896], ["O", 0.8096, 0.4792, 0.5342], ["O", 0.6609, 0.9892, 0.7204], ["O", 0.1073, 0.3565, 0.836], ["O", 0.9324, 0.7217, 0.7282], ["O", 0.0564, 0.8698, 0.9558], ["O", 0.5091, 0.8011, 0.7131], ["O", 0.0085, 0.999, 0.8951], ["O", 0.0091, 0.4673, 0.7792], ["O", 0.6808, 0.5409, 0.6053], ["O", 0.9246, 0.6864, 0.5488], ["O", 0.4302, 0.7007, 0.8056], ["O", 0.6092, 0.8611, 0.7897], ["O", 0.1349, 0.781, 0.564], ["Hf", 0.5782, 0.1181, 0.9403], ["Mg", 0.2154, 0.1533, 0.8188], ["O", 0.8105, 0.6118, 0.919], ["O", 0.3343, 0.7454, 0.5715], ["Hf", 0.6398, 0.6404, 0.9085], ["O", 0.7891, 0.4894, 0.7743], ["Hf", 0.6305, 0.3405, 0.9024], ["O", 0.3801, 0.3826, 0.9737], ["Hf", 0.2867, 0.9324, 0.827], ["Hf", 0.4559, 0.1215, 0.6728], ["O", 0.8398, 0.4404, 0.6283], ["O", 0.4219, 0.1131, 0.9475], ["O", 0.2448, 0.4125, 0.6435], ["O", 0.2053, 0.0251, 0.788], ["O", 0.4071, 0.3211, 0.5327], ["O", 0.212, 0.2445, 0.7717], ["Mg", 0.5998, 0.242, 0.7792], ["Hf", 0.1811, 0.6109, 0.926], ["O", 0.6991, 0.7323, 0.65], ["O", 0.4703, 0.5053, 0.5675], ["O", 0.0674, 0.5202, 0.6516], ["Hf", 0.1687, 0.0853, 0.9067], ["O", 0.8978, 0.5434, 0.7028], ["O", 0.0327, 0.6859, 0.9114], ["O", 0.8457, 0.3134, 0.8788], ["Hf", 0.3397, 0.3061, 0.756], ["Hf", 0.5472, 0.9978, 0.7628], ["O", 0.2129, 0.0147, 0.6955], ["Hf", 0.5051, 0.2607, 0.5737], ["O", 0.9154, 0.2924, 0.5424], ["O", 0.6159, 0.9116, 0.6403], ["Hf", 0.4496, 0.3648, 0.8439], ["O", 0.5127, 0.6829, 0.8825], ["O", 0.9011, 0.4136, 0.9632], ["Hf", 0.4003, 0.9543, 0.9239], ["O", 0.5437, 0.274, 0.9526], ["Hf", 0.9998, 0.6528, 0.6755], ["Hf", 0.8968, 0.1604, 0.7658], ["Hf", 0.9175, 0.9691, 0.8399], ["O", 0.7581, 0.0587, 0.6425], ["O", 0.4237, 0.9865, 0.8031], ["O", 0.0374, 0.3028, 0.9139], ["O", 0.611, 0.3369, 0.8356], ["O", 0.2901, 0.6187, 0.7395], ["Hf", 0.0146, 0.22, 0.576], ["Hf", 0.2249, 0.6909, 0.6081], ["O", 0.5027, 0.5038, 0.8202], ["O", 0.3992, 0.9947, 0.637], ["O", 0.1397, 0.5127, 0.8795], ["O", 0.6751, 0.1913, 0.9031], ["O", 0.2165, 0.7449, 0.895], ["O", 0.6555, 0.7682, 0.9441], ["O", 0.9025, 0.673, 0.6278], ["Hf", 0.983, 0.2613, 0.8547], ["O", 0.8502, 0.1045, 0.7095], ["Hf", 0.8988, 0.0138, 0.6606], ["O", 0.8386, 0.8806, 0.7933], ["O", 0.3199, 0.3494, 0.8809], ["O", 0.6497, 0.314, 0.581], ["O", 0.096, 0.381, 0.7027], ["O", 0.0246, 0.3213, 0.6243], ["Hf", 0.6677, 0.8052, 0.5961], ["O", 0.9647, 0.0142, 0.7787], ["O", 0.8583, 0.6724, 0.8121], ["O", 0.6464, 0.6453, 0.8059], ["O", 0.4876, 0.6, 0.7391], ["O", 0.2467, 0.7945, 0.8109], ["Mg", 0.539, 0.4875, 0.7035], ["O", 0.5001, 0.4218, 0.9], ["O", 0.1917, 0.457, 0.949], ["Hf", 0.3815, 0.6882, 0.6945], ["O", 0.6992, 0.494, 0.8711], ["O", 0.1076, 0.6235, 0.7194], ["O", 0.6098, 0.1312, 0.0026], ["O", 0.558, 0.1574, 0.7227], ["O", 0.176, 0.9474, 0.8699], ["Hf", 0.9242, 0.5846, 0.7674], ["O", 0.204, 0.562, 0.58], ["Hf", 0.6991, 0.1382, 0.6938], ["Hf", 0.8434, 0.4541, 0.9052], ["O", 0.2342, 0.2202, 0.928], ["Hf", 0.5383, 0.5923, 0.6055], ["Hf", 0.548, 0.7252, 0.7671], ["O", 0.2697, 0.6162, 0.6614], ["O", 0.5549, 0.9282, 0.568], ["O", 0.7513, 0.925, 0.5762], ["Hf", 0.1741, 0.7363, 0.7624], ["Hf", 0.9937, 0.7773, 0.5883], ["Mg", 0.4388, 0.5112, 0.9411], ["O", 0.4313, 0.009, 0.7179], ["Hf", 0.379, 0.5569, 0.7852], ["O", 0.8925, 0.1406, 0.9394], ["O", 0.4784, 0.2292, 0.8801], ["O", 0.7463, 0.227, 0.7563], ["O", 0.5436, 0.1261, 0.5549], ["Hf", 0.6485, 0.0414, 0.5955], ["O", 0.0902, 0.7394, 0.6383], ["O", 0.155, 0.6474, 0.9843], ["O", 0.3688, 0.4304, 0.7137], ["Hf", 0.1318, 0.5154, 0.8178], ["O", 0.8517, 0.9002, 0.9594], ["Hf", 0.3792, 0.3563, 0.657], ["O", 0.4358, 0.237, 0.7971], ["O", 0.3692, 0.2372, 0.6983], ["O", 0.9984, 0.4969, 0.5719], ["Hf", 0.9285, 0.8723, 0.7407], ["O", 0.0929, 0.087, 0.9658], ["Hf", 0.6906, 0.399, 0.633], ["O", 0.258, 0.9859, 0.9428], ["Hf", 0.9593, 0.4049, 0.669], ["Hf", 0.7395, 0.771, 0.8104], ["Hf", 0.6531, 0.4852, 0.8111], ["O", 0.9511, 0.2849, 0.7944], ["O", 0.7617, 0.1158, 0.5593], ["O", 0.0085, 0.0881, 0.5396], ["O", 0.0431, 0.1709, 0.741], ["O", 0.4121, 0.2311, 0.621], ["O", 0.6665, 0.9923, 0.9514], ["O", 0.3483, 0.8, 0.647], ["O", 0.9662, 0.8258, 0.8594], ["O", 0.5265, 0.7407, 0.5915], ["O", 0.9155, 0.8972, 0.5249], ["O", 0.9457, 0.1133, 0.6141], ["O", 0.0062, 0.9664, 0.6994], ["O", 0.0688, 0.6485, 0.7987], ["O", 0.0844, 0.8576, 0.7546], ["O", 0.522, 0.0199, 0.8905], ["O", 0.4797, 0.5999, 0.6608], ["O", 0.3757, 0.8629, 0.8742], ["Hf", 0.6704, 0.8473, 0.6932], ["Hf", 0.8349, 0.5727, 0.5803], ["Hf", 0.1259, 0.4409, 0.5973], ["O", 0.3129, 0.0872, 0.8603], ["Hf", 0.755, 0.3773, 0.7306], ["O", 0.4462, 0.8606, 0.9637], ["O", 0.7174, 0.2889, 0.6763], ["Hf", 0.9063, 0.671, 0.876], ["O", 0.6098, 0.3924, 0.7565], ["Mg", 0.8053, 0.144, 0.8881], ["Hf", 0.4683, 0.1033, 0.8433], ["O", 0.3498, 0.4096, 0.8007], ["O", 0.8935, 0.1309, 0.8362], ["O", 0.1957, 0.4482, 0.7624], ["O", 0.7953, 0.982, 0.8758], ["O", 0.2726, 0.5933, 0.8271], ["O", 0.3625, 0.9219, 0.5408], ["O", 0.9378, 0.912, 0.611], ["Hf", 0.4237, 0.8663, 0.5943], ["Hf", 0.0911, 0.8342, 0.8974], ["O", 0.7116, 0.4199, 0.9432], ["O", 0.1041, 0.1597, 0.8579], ["O", 0.2867, 0.8057, 0.7237], ["O", 0.7501, 0.7672, 0.8721], ["O", 0.586, 0.1334, 0.6422], ["O", 0.935, 0.5258, 0.8646], ["O", 0.5256, 0.4039, 0.6466], ["Hf", 0.1726, 0.3673, 0.8999], ["Hf", 0.9617, 0.0072, 0.9525], ["Hf", 0.3844, 0.2665, 0.931], ["Hf", 0.0768, 0.3293, 0.7598], ["Hf", 0.7392, 0.8843, 0.9213], ["Hf", 0.1098, 0.0284, 0.7401], ["O", 0.7345, 0.6993, 0.5602], ["O", 0.3365, 0.6029, 0.9156], ["O", 0.5906, 0.0998, 0.8044], ["O", 0.5608, 0.5942, 0.9582], ["O", 0.9018, 0.3306, 0.7172], ["Hf", 0.1996, 0.5053, 0.7006], ["O", 0.7015, 0.7282, 0.7356], ["Hf", 0.3276, 0.9245, 0.6885], ["O", 0.1498, 0.3013, 0.5616], ["Hf", 0.8818, 0.0122, 0.5663], ["Hf", 0.3622, 0.7053, 0.8666], ["O", 0.6897, 0.4879, 0.6898]]}, "definitions": "The barrier for holes is the channel's valence edge less the insulator's, and that for electrons is the insulator's conduction edge less the channel's. By our own rule, the glass's valence edge passes over one filled level for every 20 anions, which in oxides usually puts it 0.2 to 0.7 eV under the highest, and with nitrogen can put it further. Its conduction edge passes over up to as many empty levels that are spread over fewer than ten atoms.", "notes_on_the_results": {"caveats": ["The channel has next to no gap in this calculation, and any that the real one has would lower the barrier for electrons."]}, "run_times": ["r²SCAN and HSE06 on the channel's crystal in our DFT code (8 atoms): 59 s on 16 vCPUs (AMD EPYC).", "melt, quench and vibrations of the glass with PET-MAD, 6 runs (104 atoms): 1,799 to 2,653 s each on 4 vCPUs (AMD EPYC).", "r²SCAN relaxation of the glass in our DFT code, 6 runs (104 atoms): 200 to 712 s each on 16 vCPUs (AMD EPYC).", "levels of the glass in our DFT code, once with HSE06 and twice with dielectric-dependent PBE0, 6 runs (104 atoms): 451 to 629 s each on 16 vCPUs (AMD EPYC).", "melt and quench of the insulator on the channel with PET-MAD, 10 runs (277 atoms): 995 to 1,517 s each on 16 vCPUs (AMD EPYC).", "r²SCAN relaxation of the stack in our DFT code, 10 runs (277 atoms): 444 to 1,409 s each on 16 vCPUs (AMD EPYC, Intel Xeon)."]}